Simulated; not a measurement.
{"formula": "Mg2InVN4", "space_group": "Pmn2_1", "property": "Seebeck coefficient against doping and temperature", "of": {"carriers": "holes"}, "method": {"name": "Boltzmann equation at a constant relaxation time, on r²SCAN's bands with spin–orbit coupling", "program": "The DFT code and BoltzTraP2 26.3.1", "known_error": "In our only tests with gaps over 1 eV in r²SCAN, on three oxides and TiCoSb, whose gaps reach 2.2 eV, it fell short of all 14 measured coefficients, typically by a third."}, "notes": ["BoltzTraP2 interpolated the bands from 205 k-points that symmetry leaves distinct, and misses further points near the edges by about 1 meV.", "Each mass is that of one parabolic band with as many holes and the same conductivity or Seebeck coefficient.", "The values without an axis are for grains of all orientations side by side.", "While one sign of carrier conducts, the coefficient depends on how the relaxation time changes with energy, and not on its length. The second set of values has scattering in proportion to the density of states, which in doped crystals missed measurements by more, nearly always falling short, and sometimes had the wrong sign.", "Doping only moves the Fermi level in the static crystal's bands, which is crude at 10²¹ per cm³. Phonon drag and polarons are left out, and whether the crystal can be so doped or so heated isn't calculated.", "The remaining notes are on the crystal's structure and ground state.", "The gap in r²SCAN is typically 20 to 30% too narrow, by our tests."], "caution": "Some of these results are doubtful; see the notes after them.", "values": {"net_doping_per_cm3": [1e+18, 1e+19, 1e+20, 1e+21], "seebeck_coefficient_microvolt_per_K": {"300 K": [663, 465, 273, 102], "600 K": [750, 552, 355, 166], "900 K": [803, 605, 407, 215]}, "seebeck_coefficient_with_scattering_by_density_of_states_microvolt_per_K": {"300 K": [563, 367, 189, 72], "600 K": [684, 486, 292, 114], "900 K": [743, 544, 347, 158]}, "seebeck_coefficient_by_axis_microvolt_per_K": {"a": {"300 K": [671, 474, 281, 102], "600 K": [741, 542, 344, 148], "900 K": [778, 579, 381, 184]}, "b": {"300 K": [634, 436, 243, 73], "600 K": [732, 534, 337, 160], "900 K": [803, 605, 408, 223]}, "c": {"300 K": [665, 468, 277, 121], "600 K": [785, 587, 390, 209], "900 K": [850, 652, 454, 264]}}, "conductivity_over_relaxation_time_1e18_per_ohm_m_s": {"300 K": [0.015, 0.15, 1.4, 12], "600 K": [0.011, 0.11, 1.1, 9.7], "900 K": [0.0086, 0.086, 0.85, 7.8]}, "conductivity_over_relaxation_time_by_axis_1e18_per_ohm_m_s": {"a": {"300 K": [0.026, 0.26, 2.6, 23], "600 K": [0.02, 0.2, 2.0, 17], "900 K": [0.014, 0.14, 1.4, 13]}, "b": {"300 K": [0.0083, 0.083, 0.78, 5.0], "600 K": [0.0051, 0.051, 0.5, 4.0], "900 K": [0.0038, 0.038, 0.38, 3.4]}, "c": {"300 K": [0.0093, 0.092, 0.9, 7.9], "600 K": [0.0081, 0.081, 0.81, 7.8], "900 K": [0.0077, 0.077, 0.77, 7.6]}}, "fermi_level_below_the_valence_band_top_eV": {"300 K": [-0.13, -0.07, 0.0, 0.09], "600 K": [-0.32, -0.2, -0.08, 0.06], "900 K": [-0.55, -0.37, -0.19, 0.0]}, "conductivity_mass_in_electron_masses": {"300 K": [1.9, 1.9, 2.0, 2.3], "600 K": [2.5, 2.5, 2.6, 2.9], "900 K": [3.3, 3.3, 3.3, 3.6]}, "seebeck_mass_in_electron_masses": {"300 K": [3.7, 3.7, 3.8, 3.7], "600 K": [3.6, 3.6, 3.6, 3.5], "900 K": [3.7, 3.7, 3.7, 3.6]}, "highest_power_factor_over_relaxation_time_1e10_W_per_m_K2_s": {"300 K": 15, "600 K": 27, "900 K": 36}, "doping_at_that_power_factor_per_cm3": {"300 K": 4e+20, "600 K": 9e+20, "900 K": 1e+21}, "seebeck_coefficient_at_that_power_factor_microvolt_per_K": {"300 K": 158, "600 K": 175, "900 K": 215}, "gap_of_these_bands_eV": 2.67}, "structure": {"cell": {"a": 6.659, "b": 5.797, "c": 5.313}, "sites": [["Mg", "4b", 0.2481, 0.1677, 0], ["In", "2a", 0, 0.3444, 0.4987], ["V", "2a", 0, 0.6735, 0.9933], ["N", "2a", 0, 0.3722, 0.0898], ["N", "2a", 0, 0.6846, 0.6562], ["N", "4b", 0.2236, 0.8234, 0.1064]], "relaxed_in": "r²SCAN", "starting_structure": "a calculated one from the Alexandria database"}, "ground_state": {"method": "r²SCAN", "program": "dft", "energy_above_hull_meV_per_atom": 10, "magnetic_order": "none"}, "notes_on_the_results": {"notes": ["The bands have a gap of 2.67 eV, against a gap of 2.67 eV without spin–orbit coupling.", "Within 0.3 eV of their top, the valence bands have maxima at the zone-boundary point k = (0, 0.5, 0) (one valley), at a point near k = (0, 0, 0.28) (2 valleys, 0.02 eV lower), at the zone-boundary point k = (0.5, 0, 0.5) (one valley, 0.17 eV lower) and at a point near k = (0.5, 0.42, 0.32) (2 valleys, 0.25 eV lower). Here k is in the reciprocal axes of the conventional cell. Valleys with a barrier of under 15 meV between them count as one.", "The highest power factor is sought among the dopings of 10¹⁷ to 10²¹ per cm³ that give the coefficient the carriers' own sign, and leave the Fermi level within 0.5 eV of the gap. At 900 K it is still rising at one of those limits."]}, "run_times": {"this_property": ["r²SCAN+SOC single point with band energies, 3 runs (16 atoms, 48 k-points): from 31 s (bands at 19 k-points) to 65 s (bands at 181 k-points) on 16 vCPUs (Intel Xeon), summing to 2.1 min.", "BoltzTraP2, band interpolation and Boltzmann transport (16 atoms, 28 bands, 205 irreducible k-points): 9 s on 4 vCPUs (AMD EPYC).", "BoltzTraP2, band interpolation and search for valleys (16 atoms, 28 bands, 205 irreducible k-points): 4 s on 4 vCPUs (AMD EPYC).", "Together these used 35 vCPU-minutes."]}}